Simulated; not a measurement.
{"formula": "NiAl2O4", "space_group": "Imma", "property": "magnetic ordering temperature, exchange couplings and magnons", "method": {"name": "r²SCAN+U (U = 2.4 eV on Ni) fit to collinear orders' energies, with a classical Monte Carlo", "program": "The DFT code and UppASD 6.0.2", "known_error": "On oxides and fluorides with a U it was mostly too low, and came within a quarter of the measured ordering temperature for 7 of 9 in our first test but only 1 of 11 in a second, where it gave 0.1 to 2 times the measured one, and it was far too high for a ferromagnetic iodide."}, "notes": ["The couplings are from the energies of collinear orders, with the relaxed crystal held. 15 runs were made, in cells of up to 28 atoms. The k-meshes have 32 to 64 points.", "The Curie–Weiss temperature is much rougher than an ordering temperature, and can have the wrong sign where couplings compete.", "A coupling's neighbours are the number of such pairs that an atom of its first site has, on average.", "With the same couplings, quantum spins S would have mean-field and Curie–Weiss temperatures (S + 1)/S times as large as these classical ones.", "With a U the couplings and magnons may still be too strong. Classical spins order too low, which can hide that in the temperature.", "The remaining notes are on the crystal's structure and ground state.", "In our tests on oxides of divalent Mn or Ni, the gap in r²SCAN with a U was mostly too narrow, by up to 1.8 eV.", "r²SCAN+U can choose the wrong magnetic order, or give one to a crystal that really has none."], "caution": "Some of these results are doubtful; see the notes after them.", "structure": {"cell": {"a": 5.627, "b": 5.735, "c": 8.066}, "sites": [["Ni", "4c", 0.25, 0.25, 0.25], ["Al", "4a", 0, 0, 0], ["Al", "4e", 0, 0.25, 0.6328], ["O", "8h", 0, 0.0029, 0.7662], ["O", "8i", 0.2347, 0.25, 0.9961]], "relaxed_in": "r²SCAN+U (U = 2.4 eV on Ni)", "starting_structure": "a calculated one from the Alexandria database"}, "values": {"neel_temperature_K": 19, "mean_field_temperature_K": 33, "curie_weiss_temperature_K": -17, "model_keeps_the_order": true, "magnon_bandwidth_meV": 17, "fastest_magnon_speed_km_per_s": 4.0, "mean_spins_with_what_they_induce_μB": {"Ni": 2.0}, "chief_couplings": [{"pair": "Ni–Ni", "distance_Å": 2.81, "neighbours": 2, "spins": "parallel", "J_meV": 2.54}, {"pair": "Ni–Ni", "distance_Å": 4.95, "neighbours": 4, "spins": "opposed", "J_meV": 0.08}, {"pair": "Ni–Ni", "distance_Å": 5.63, "neighbours": 2, "spins": "parallel", "J_meV": -0.66}, {"pair": "Ni–Ni", "distance_Å": 5.69, "neighbours": 4, "spins": "opposed", "J_meV": -1.25}, {"pair": "Ni–Ni", "distance_Å": 5.69, "neighbours": 4, "spins": "opposed", "J_meV": -0.46}, {"pair": "Ni–Ni", "distance_Å": 5.73, "neighbours": 2, "spins": "parallel", "J_meV": -0.87}]}, "ground_state": {"method": "r²SCAN+U", "program": "dft", "energy_above_hull_meV_per_atom": 20, "magnetic_order": "antiferromagnetic"}, "notes_on_the_results": {"notes": ["They are fitted to E = −Σ J e·e over pairs of unit vectors, so a positive J favours parallel spins. There are 7 couplings, out to 6.4 Å, which take in those of longer bonds. Of the couplings, 1 is too small to tell from none, and taken as none. The fit misses the energies by 0.01 meV per spin, where those energies span 12 meV per spin.", "All of one atom's couplings add up to: Ni +8.52 meV. In such a sum each counts as positive where it favours this order. In the model, parallel spins lie 6.5 meV per spin above this order, with the structure held.", "Cooled in UppASD, the model ends in a spiral or canted state, 0.01 meV per spin below this order. That gain is only 0.2% of the cooled state's energy. In that state the Ni–Ni pairs at 5.69 Å that are opposed in this order have a mean cosine of −0.92, and the Ni–Ni pairs at 5.73 Å that are parallel in this order have a mean cosine of +0.71. That is so near to this order that it counts as the same.", "The magnons are from linear spin-wave theory without anisotropy. The long waves' speed in the slowest direction couldn't be settled.", "The remaining notes are on the crystal's structure and ground state.", "The crystal lies 20 meV per atom above another structure of this formula, one from OQMD in space group P4_122."]}, "run_times": {"this_property": ["r²SCAN+U single point, 14 runs (spin-polarised): from 8 s (14 atoms, 4×4×4 k-mesh) to 23 s (28 atoms, 32 k-points) on 4 vCPUs (AMD EPYC), summing to 3.5 min.", "r²SCAN+U single point (28 atoms, 32 k-points, spin-polarised): 13 s on 16 vCPUs (AMD EPYC).", "UppASD, classical Heisenberg Monte Carlo temperature scan with the model's ground state and spin waves (4 spins and 36 couplings per cell, supercells of some thousands of spins): 60 s on 16 vCPUs (AMD EPYC).", "Together these used 34 vCPU-minutes."]}}